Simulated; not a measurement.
{"formula": "V2AuAl", "space_group": "P4/mmm", "property": "electric field gradients and quadrupole couplings", "method": {"name": "r²SCAN", "program": "dft", "known_error": "These runs use the DFT code's usual PAW data, as the ground state did."}, "notes": ["The gradients are for atoms at rest. Vzz is the tensor's principal value of largest size. A coupling is the size of eQVzz/h, for the isotope's tabulated quadrupole moment Q (Stone, IAEA, INDC(NDS)-0833, 2021).", "Spin–orbit coupling is left out, which can move the gradients at and beside Au. In our tests it moved some heavy elements' by next to nothing, and Bi's in Bi₂Se₃ by over half.", "The gradients are those of the magnetic state, whose order, uneven filling of the orbitals or slight distortion can give a site a gradient or an asymmetry that the structure's symmetry forbids. Where it makes a site's atoms differ, the largest is given. An NQR line leaves out the hyperfine field of that order, which would split it.", "The remaining notes are on the crystal's structure and ground state.", "r²SCAN can give a metal moments that are too large, or that the real one lacks, and can choose the wrong order.", "r²SCAN's large moments on V made several metals' volumes over 5% too large in our tests."], "caution": "Some of these results are doubtful; see the notes after them.", "values": {"sites": {"V": {"Vzz_1e21_V_per_m2": -1.25, "asymmetry": 0.54, "isotope": "51V", "quadrupole_coupling_size_MHz": 1.57, "highest_NQR_line_MHz": 0.325}, "Au": {"Vzz_1e21_V_per_m2": -30.9, "asymmetry": 0.0, "Vzz_axis": "along c", "isotope": "197Au", "quadrupole_coupling_size_MHz": 409, "highest_NQR_line_MHz": 205}, "Al": {"Vzz_1e21_V_per_m2": -1.76, "asymmetry": 0.0, "isotope": "27Al", "quadrupole_coupling_size_MHz": 6.23, "highest_NQR_line_MHz": 1.87}}}, "structure": {"cell": {"a": 3.731, "c": 4.297}, "sites": [["V", "2e", 0, 0.5, 0.5], ["Au", "1a", 0, 0, 0], ["Al", "1c", 0.5, 0.5, 0]], "relaxed_in": "r²SCAN", "starting_structure": "a calculated one from the Alexandria database"}, "ground_state": {"method": "r²SCAN", "program": "dft", "energy_above_hull_meV_per_atom": 0, "magnetic_order": "antiferromagnetic"}, "notes_on_the_results": {"notes": ["By Löwdin's projections in the DFT code, Au's d orbitals hold 9.52 electrons, and dxy + dx²−y² − (dxz + dyz)/2 − dz² is 0.00, with z along the axis of Vzz. These counts move charge from anions to cations, so they compare only between sites with like neighbours, and to about 0.03 electron. A positive imbalance makes Vzz more positive, but uneven p orbitals, which aren't counted, often outweigh it.", "The gradient at Au is less sure than the known error says. Those of linear gold(I) were 11 to 38% too small, and those of square-planar gold(III) up to 1.9 mm/s off, most of all where the measured one is near zero.", "At V and Al, a coarser mesh of k-points may change the gradient by up to a quarter, or by 0.04 × 10²¹ V/m² where it is small."]}, "run_times": {"this_property": ["r²SCAN single point with electric field gradients (8 atoms, 3,388 k-points, spin-polarised): 2.4 min on 4 vCPUs (Intel Xeon).", "r²SCAN single point with electric field gradients on a coarser k-mesh as a check (8 atoms, 1,440 k-points, spin-polarised): 2.9 min on 4 vCPUs (Intel Xeon).", "r²SCAN single point (8 atoms, 726 k-points, spin-polarised): 29 s on 4 vCPUs (AMD EPYC).", "Together these used 23 vCPU-minutes."]}}